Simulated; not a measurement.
{"formula": "ScHfAg", "space_group": "C2/m", "property": "electric field gradients and quadrupole couplings", "method": {"name": "r²SCAN", "program": "dft", "known_error": "In our tests on 74 crystals, 83 quadrupole couplings of various elements lay typically 10% from the measured ones, and within 25% four times in five, though small ones can be far off."}, "notes": ["The gradients are for atoms at rest. Vzz is the tensor's principal value of largest size. A coupling is the size of eQVzz/h, for the isotope's tabulated quadrupole moment Q (Stone, IAEA, INDC(NDS)-0833, 2021).", "Spin–orbit coupling is left out, which can move the gradients at and beside Hf. In our tests it moved some heavy elements' by next to nothing, and Bi's in Bi₂Se₃ by over half."], "caution": "Some of these results are doubtful; see the notes after them.", "structure": {"cell": {"a": 10.159, "b": 3.183, "c": 8.451, "beta": 114.08}, "sites": [["Sc", "4i", 0.0022, 0, 0.2158], ["Hf", "4i", 0.3451, 0, 0.4371], ["Ag", "4i", 0.3145, 0, 0.9025]], "relaxed_in": "r²SCAN", "starting_structure": "a calculated one from the Alexandria database"}, "values": {"sites": {"Sc": {"Vzz_1e21_V_per_m2": -1.92, "asymmetry": 0.47, "Vzz_axis": "at 64° to its shortest bond (to Ag)", "isotope": "45Sc", "quadrupole_coupling_size_MHz": 10.2, "highest_NQR_line_MHz": 2.14}, "Hf": {"Vzz_1e21_V_per_m2": 14.2, "asymmetry": 0.16, "isotope": "177Hf", "quadrupole_coupling_size_MHz": 1157, "highest_NQR_line_MHz": 247}, "Ag": {"Vzz_1e21_V_per_m2": -3.6, "asymmetry": 0.18}}}, "ground_state": {"method": "r²SCAN", "program": "dft", "energy_above_hull_meV_per_atom": 74, "magnetic_order": "none"}, "notes_on_the_results": {"notes": ["At Hf and Ag, a coarser mesh of k-points may change the gradient by up to a quarter, or by 0.04 × 10²¹ V/m² where it is small."]}, "run_times": {"this_property": ["r²SCAN single point with electric field gradients, 2 runs (6 atoms): 24 s (1,600 k-points) and 44 s (3,456 k-points) on 16 vCPUs (Intel Xeon)."]}}